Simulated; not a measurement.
{"formula": "Sc4Ir2Pd", "space_group": "R-3m", "property": "relaxed structure and formation energy", "method": {"name": "r²SCAN", "program": "our DFT code", "known_error": "On alloys and other crystals with few anions or none in our tests, it missed measured formation enthalpies by 0.05 eV per atom and volumes by 1.5% on average. Its competing phases and elements may have used any of our builds. Put on one zero, their energies agreed within 0.13 meV per atom in nine of ten, but about one magnetic run in fifty ended in another state."}, "notes": ["A learned potential took the relaxation's first steps, and DFT finished it. No distortion of lower symmetry was looked for, except any that an order of spins or orbitals brings, so the crystal may be unstable against one.", "The values with spin–orbit coupling rest on a further run, with no atom moved. All the others leave it out. In our tests on six compounds, our DFT code and VASP differed by 0.01 eV per atom on average in the coupling's effect on the formation energy.", "The hull is built from a list of measured and predicted phases of these elements, in the same method. Most of those were relaxed by a learned potential and then loosely by DFT, which in a few left the potential's cell as it was.", "In our tests the cohesive energies of 22 transition metals missed by 0.4 eV per atom on average, and a compound carries its elements' errors in proportion.", "The states at the Fermi level are averaged over about 0.1 eV.", "A label such as Sc1 counts that element's sites, in the structure's order.", "The formation energy is relative to hcp Sc (ferromagnetic in r²SCAN, unlike the real metal; the moments lower that metal by about 40 meV per Sc atom), fcc Ir and fcc Pd (ferromagnetic in r²SCAN, unlike the real metal; the moments lower that metal by about 10 meV per Pd atom).", "Our list of phases has no other structure of this formula, so none was compared."], "values": {"formation_energy_eV_per_atom": -0.976, "energy_above_hull_meV_per_atom": 0, "cohesive_energy_eV_per_atom": 5.9, "band_gap_eV": 0.0, "states_at_fermi_level_per_eV_per_atom": 0.51, "unenhanced_sommerfeld_coefficient_mJ_per_K2_per_mol_of_atoms": 1.2, "density_g_per_cm3": 8.44, "volume_Å3_per_atom": 18.85, "magnetic_order": "none", "formation_energy_with_spin_orbit_eV_per_atom": -0.964, "band_gap_with_spin_orbit_eV": 0.0, "states_at_fermi_level_with_spin_orbit_per_eV_per_atom": 0.56, "dimensions_of_bonding": 3, "is_polar": false, "nearest_neighbours_Å": {"Sc–Ir": 2.73, "Sc–Pd": 2.82}, "neighbours": {"Sc1": "4 Ir (1 at 2.73 and 3 at 2.82 Å), 1 Pd at 2.84 Å and 6 Sc (3 at 3.13 and 3 at 3.19 Å)", "Sc2": "4 Ir (3 at 2.74 and 1 at 2.84 Å), 3 Pd at 2.82 Å and 6 Sc (3 at 3.19 and 3 at 3.33 Å)", "Ir": "8 Sc at 2.73 to 2.84 Å and 3 Pd at 3.19 Å", "Pd": "8 Sc (6 at 2.82 and 2 at 2.84 Å) and 6 Ir at 3.19 Å"}, "lowest_mixture_of_other_formulas": [{"formula": "Sc2IrPd", "space_group": "Fm-3m", "share_of_atoms": 0.49, "formation_energy_eV_per_atom": -1.041, "structure_is_from": "the Materials Project"}, {"formula": "Sc11Ir4", "space_group": "Fm-3m", "share_of_atoms": 0.306, "formation_energy_eV_per_atom": -0.746, "structure_is_from": "the Materials Project"}, {"formula": "Sc5Ir4Pd", "space_group": "P4/mmm", "share_of_atoms": 0.204, "formation_energy_eV_per_atom": -1.085, "structure_is_from": "Alexandria"}], "energy_above_that_mixture_meV_per_atom": -16}, "structure": {"cell": {"a": 4.545, "c": 22.129}, "sites": [["Sc", "6c", 0, 0, 0.1283], ["Sc", "6c", 0, 0, 0.3796], ["Ir", "6c", 0, 0, 0.2515], ["Pd", "3a", 0, 0, 0]], "relaxed_in": "r²SCAN", "before_relaxation": {"source": "a calculated one from the Alexandria database", "space_group": "R-3m", "cell": {"a": 4.568, "c": 22.223}, "sites": [["Sc", "6c", 0, 0, 0.1283], ["Sc", "6c", 0, 0, 0.3794], ["Ir", "6c", 0, 0, 0.2512], ["Pd", "3a", 0, 0, 0]]}}, "notes_on_the_results": {"notes": ["The relaxed crystal is itself among the listed phases, one from Alexandria.", "No lower state came from starting with parallel spins."]}, "run_times": {"relaxation_and_ground_state": ["The learned potential PET-MAD, first guess at the structure, which DFT may not use (7 atoms): 12 s on 4 vCPUs (Intel Xeon).", "Our DFT code, r²SCAN single point, 5 runs (7 atoms): from 7 s (256 k-points, light settings) to 16 s (864 k-points) on 4 vCPUs (AMD EPYC), summing to 51 s.", "Our DFT code, r²SCAN relaxation (7 atoms, 256 k-points, 5 steps): 14 s on 4 vCPUs (AMD EPYC).", "Our DFT code, r²SCAN single point with band energies (7 atoms, 392 k-points, bands at 180 k-points): 18 s on 4 vCPUs (AMD EPYC).", "Our DFT code, r²SCAN single point with density of states (7 atoms, 196 k-points, 1,568-point k-mesh for the density of states): 11 s on 4 vCPUs (AMD EPYC).", "Our DFT code, r²SCAN+SOC single point with density of states (7 atoms, 196 k-points, 1,568-point k-mesh for the density of states): 23 s on 16 vCPUs (AMD EPYC).", "Together these used 13 vCPU-minutes."]}}